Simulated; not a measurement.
{"formula": "Cs2TeBr6", "space_group": "Fm-3m", "property": "an insulator's quasiparticle gap, as photoemission measures it", "method": {"name": "G₀W₀, starting from the crystal as relaxed in r²SCAN+rVV10", "program": "dft", "settings": {"start": "r²SCAN"}, "as_run": ["G₀W₀ from r²SCAN, by the DFT code, on the structure that r²SCAN+rVV10 relaxed in the DFT code, with the screening's full dependence on frequency and without spin–orbit coupling or phonons."], "by_quantity": ["band gap, least direct gap: G₀W₀ from r²SCAN"], "in_general": "One step of many-body perturbation theory corrects a starting functional's band edges for screened exchange and correlation. Excitons, phonons and spin–orbit coupling, which usually lower absorption edges, are left out. Started from r²SCAN it averaged 0.1 eV above 24 simple solids' measured gaps, and started from HSE06 0.3, scattering by 0.2. From r²SCAN, shallow filled d levels left gaps too narrow, by 1.4 eV in CuCl and 0.5 in ZnO, probably partly because our basis is incomplete. The DFT code calculates the quasiparticle levels. Our own scripts extrapolate them in plane waves and k-points, interpolate the corrections onto the crystal's denser bands, and for heavy atoms may estimate spin–orbit coupling from its effect in r²SCAN."}, "notes": ["G₀W₀ from r²SCAN, by the DFT code, on the structure that r²SCAN+rVV10 relaxed in the DFT code, with the screening's full dependence on frequency and without spin–orbit coupling or phonons."], "caution": "Some of these results are doubtful; see the notes after them.", "values": {"band_gap_by_G₀W₀_from_r²SCAN_in_eV": 3.37, "least_direct_gap_by_G₀W₀_from_r²SCAN_in_eV": 3.69, "excess_of_the_least_direct_gap_over_the_band_gap_by_G₀W₀_from_r²SCAN_in_eV": 0.32}, "structure": {"cell": {"a": 10.866}, "sites": [["Cs", "8c", 0.25, 0.25, 0.25], ["Te", "4a", 0, 0, 0], ["Br", "24e", 0.2499, 0, 0]], "relaxed_in": "r²SCAN+rVV10", "starting_structure": "a measured one from the Crystallography Open Database"}, "notes_on_the_results": {"notes": ["Band gap by G₀W₀: 3.37 eV, indirect, from W to L. The least direct gap is 3.69 eV, at L.", "In r²SCAN without rVV10, G₀W₀'s two edge states lie 2.12 eV apart. With bare exact exchange in place of r²SCAN's exchange and correlation they would lie 7.2 eV apart, so screening takes back 3.8 eV. The quasiparticles' weights Z are 0.78 at the top and 0.79 at the bottom.", "Convergence: 16 k-points, with the screening and the empty bands cut off at 100 eV, give an unconverged 3.27 eV. Extrapolating the mesh, from 8 and 16 points, changes that by +0.02 eV. Extrapolating the basis, by runs with harder PAW files and cutoffs of up to 260 eV on a coarser mesh, and by a remainder that is fitted to higher cutoffs in small cells, changes it by +0.07 eV. An edge lies between the mesh's points, where the correction is interpolated. The numerical error is about ±0.07 eV, mostly from the basis.", "Spin–orbit coupling narrows r²SCAN's gap by 0.09 eV, and with its effect on each edge G₀W₀ would give about 3.28 eV."], "on_the_method": {"caveats": ["An edge lies between the mesh's points, where the correction is interpolated. The numerical error is about ±0.07 eV, mostly from the basis."], "uncertainty_of_the_calculation": {"band gap": "0.07 eV"}}}, "run_times": {"this_calculation": ["G₀W₀@r²SCAN quasiparticle energies with their ground state, 5 runs (9 atoms): from 38 s (1 k-point, 766 bands, 100 eV screening cutoff) to 4.0 min (2×2×2 k-mesh, 766 bands, 100 eV screening cutoff) on 4 vCPUs (Intel Xeon), summing to 12 min.", "G₀W₀@r²SCAN quasiparticle energies with their ground state (9 atoms, 1 k-point, 3,122 bands, 260 eV screening cutoff): 2.4 min on 16 vCPUs (AMD EPYC).", "r²SCAN+rVV10 single point with band energies (9 atoms, 3×3×3 k-mesh, bands at 1 k-point): 8 s on 4 vCPUs (Intel Xeon).", "r²SCAN single point, 2 runs (9 atoms): 4 s (3×3×3 k-mesh) and 6 s (5×5×5 k-mesh) on 4 vCPUs (Intel Xeon).", "r²SCAN single point with band energies, 2 runs (9 atoms, 3×3×3 k-mesh): 6 s (bands at 13 k-points) and 7 s (bands at 22 k-points) on 4 vCPUs (Intel Xeon).", "r²SCAN+SOC single point with band energies (9 atoms, 3×3×3 k-mesh, with a search for the band edges over many further k-points): 64 s on 16 vCPUs (Intel Xeon).", "Together these used 1.7 vCPU-hours."]}}